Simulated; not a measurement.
{"formula": "Ni2RhAu", "space_group": "P4/mmm", "property": "plasma frequency and Fermi velocity", "method": {"name": "r²SCAN", "program": "The DFT code and BoltzTraP2 26.3.1", "known_error": "In our tests on 28 metals, its plasma frequencies missed the measured ones by 13% in the median and were mostly too high, most of all in the magnets Fe and FeSn, at 1.7 and 2.6 times the measured."}, "notes": ["BoltzTraP2 interpolated the bands from 355 irreducible k-points. The sums over the Fermi surface are at 300 K, without spin–orbit coupling. The plasma frequency is Drude's, unscreened. All electrons are taken to have one mean free path λ, which isn't calculated. Correlations that make electrons heavier are left out.", "These are the figures of the magnetic order that is given, and can change much with that order.", "The remaining notes are on the crystal's structure and ground state.", "The magnetic orders were compared without spin–orbit coupling, which is strong on Rh, and can change which is lowest.", "r²SCAN can give a metal moments that are too large, or that the real one lacks, and can choose the wrong order."], "caution": "The crystal's structure or ground state is in some doubt; see the notes after the results.", "values": {"plasma_frequency_eV": 5.96, "rms_fermi_velocity_1e5_m_per_s": 4.83, "resistivity_times_mean_free_path_1e-16_ohm_m2": 7.88, "lowest_plasma_frequency_eV": 5.59, "highest_plasma_frequency_eV": 6.14, "resistivity_times_mean_free_path_along_best_axis_1e-16_ohm_m2": 6.98, "resistivity_times_mean_free_path_along_worst_axis_1e-16_ohm_m2": 10.6, "spin_polarisation_of_current_percent": 33}, "structure": {"cell": {"a": 2.711, "c": 7.216}, "sites": [["Ni", "2g", 0, 0, 0.2349], ["Rh", "1c", 0.5, 0.5, 0], ["Au", "1d", 0.5, 0.5, 0.5]], "relaxed_in": "r²SCAN", "starting_structure": "a calculated one from the Alexandria database"}, "ground_state": {"method": "r²SCAN", "program": "dft", "energy_above_hull_meV_per_atom": 74, "magnetic_order": "ferromagnetic", "kind_of_order_is_decided_in_this_method": false}, "notes_on_the_results": {"notes": ["The plasma frequency is 6.14 eV in the ab plane and 5.59 along c, with a root mean square of 5.96.", "The resistivity times λ is 6.98 × 10⁻¹⁶ Ω m² in the ab plane and 10.6 along c, with a harmonic mean of 7.88.", "The mean plasma frequency is 4.86 eV for the majority spin and 3.44 eV for the minority spin, which add in squares. In these sums the two spins have 0.18 and 0.59 states per eV and atom, with root-mean-square velocities of 8.20 and 3.18 × 10⁵ m/s. With one relaxation time, the current's spin polarisation is 33%, in favour of the majority spin.", "The remaining notes are on the crystal's structure and ground state.", "The magnetic order is undecided, since the lowest states are too close to rank with confidence."]}, "run_times": {"this_property": ["r²SCAN single point with band energies (4 atoms, 3,888 k-points, bands at 140 k-points, spin-polarised): 35 s on 4 vCPUs (AMD EPYC).", "r²SCAN single point with band energies, 2 runs (4 atoms, 3,888 k-points, spin-polarised): 13 s (bands at 320 k-points) and 15 s (bands at 355 k-points) on 16 vCPUs (AMD EPYC).", "BoltzTraP2, band interpolation and Boltzmann transport, 2 runs (4 atoms, 14 bands): 35 s (355 irreducible k-points) and 39 s (140 irreducible k-points) on 4 vCPUs (Intel Xeon).", "Together these used 15 vCPU-minutes."]}}